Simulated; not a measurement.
{"formula": "GdMgCuAs2", "space_group": "P3m1", "property": "Mössbauer parameters", "of": {"nucleus": "155Gd"}, "method": {"name": "r²SCAN", "program": "dft", "known_error": "In our tests its isomer shifts missed 17 measured ones by 0.02 mm/s on average, of a range of 0.7."}, "notes": ["The parameters are for atoms at rest. Velocities are for the γ ray of 86.5 keV. The coupling is eQVzz, for the ground level's tabulated quadrupole moment Q of +1270 mb (Stone, IAEA, INDC(NDS)-0833, 2021).", "The isomer shift is against a source in SmPd₃, from the density at the nucleus by a straight line that is fitted to the measured shifts of 17 sites. Thirteen of those sites are in closely related silicides, and none is in an oxide. In our tests on three metals, Vzz was 0.4 to 1.6 times the measured one.", "Spin–orbit coupling is left out, which can move the gradients at and beside Gd. In our tests it moved some heavy elements' by next to nothing, and Bi's in Bi₂Se₃ by over half.", "The gradients are those of the magnetic state, whose order, uneven filling of the orbitals or slight distortion can give a site a gradient or an asymmetry that the structure's symmetry forbids.", "The remaining notes are on the crystal's structure and ground state.", "r²SCAN can choose the wrong magnetic order, or give one to a crystal that really has none."], "caution": "The crystal's structure or ground state is in some doubt; see the notes after the results.", "structure": {"cell": {"a": 4.174, "c": 6.907}, "sites": [["Gd", "1a", 0, 0, 0], ["Mg", "1b", "1/3", "2/3", 0.4006], ["Cu", "1c", "2/3", "1/3", 0.6673], ["As", "1b", "1/3", "2/3", 0.7696], ["As", "1c", "2/3", "1/3", 0.2617]], "relaxed_in": "r²SCAN", "starting_structure": "a calculated one, made by putting other elements into a structure from the Materials Project or the Crystallography Open Database and relaxing it with the learned potential PET-OMat"}, "values": {"sites": {"Gd": {"isomer_shift_mm_per_s": 0.58, "quadrupole_coupling_mm_per_s": 0.4, "Vzz_1e21_V_per_m2": 0.91, "asymmetry": 0.09, "Vzz_axis": "along c"}}}, "ground_state": {"method": "r²SCAN", "program": "dft", "energy_above_hull_meV_per_atom": 10, "magnetic_order": "antiferromagnetic", "kind_of_order_is_decided_in_this_method": false}, "notes_on_the_results": {"notes": ["No hyperfine field is given, since in our tests at Eu and Gd its contact part was 3 to 8 times the whole measured field.", "The remaining notes are on the crystal's structure and ground state.", "The magnetic order is undecided, since the lowest states are too close to rank with confidence.", "The gap depends on the order: in r²SCAN and on the same k-points, another state, with a net moment of 7.0 μB per formula unit, has a gap that is 0.29 eV narrower.", "At its size, the gap in r²SCAN is typically 20 to 40% too narrow, by our tests, and can be under half the real one."]}, "run_times": {"this_property": ["r²SCAN single point with electric field gradients (10 atoms, 288 k-points, spin-polarised): 22 s on 16 vCPUs (AMD EPYC)."]}}